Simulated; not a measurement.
{"formula": "Na2PaTiS4", "space_group": "P2/m", "property": "electric field gradients and quadrupole couplings", "method": {"name": "r²SCAN", "program": "dft", "known_error": "In our tests on 74 crystals, none a known magnet or with a U, 83 quadrupole couplings lay typically 10% from the measured ones, but small ones can be far off, and in four salts with nearly degenerate d orbitals Fe's Mössbauer splittings were mostly 1.6 to 3 times too large."}, "notes": ["The gradients are for atoms at rest. Vzz is the tensor's principal value of largest size. A coupling is the size of eQVzz/h, for the isotope's tabulated quadrupole moment Q (Stone, IAEA, INDC(NDS)-0833, 2021). A site's number counts its element's sites in the structure's order.", "Spin–orbit coupling is left out, which can move the gradients at and beside Pa. In our tests it moved some heavy elements' by next to nothing, and Bi's in Bi₂Se₃ by over half.", "The gradients are those of the magnetic state, whose order, uneven filling of the orbitals or slight distortion can give a site a gradient or an asymmetry that the structure's symmetry forbids. Where it makes a site's atoms differ, the largest is given. An NQR line leaves out the hyperfine field of that order, which would split it.", "The remaining notes are on the crystal's structure and ground state.", "Few compounds of Pa have been made, so a missing competing phase is likelier than usual.", "A partly filled 5f shell has several states in r²SCAN, and a calculation can end in one that is up to 0.1 eV per atom above the lowest, with another gap and another ranking of the magnetic orders.", "r²SCAN puts the filled 5f levels of protactinium too high and the empty ones too low, which can close a gap.", "r²SCAN can give a metal moments that are too large, or that the real one lacks, and can choose the wrong order."], "caution": "Some of these results are doubtful; see the notes after them.", "structure": {"cell": {"a": 6.509, "b": 3.82, "c": 7.091, "beta": 107.96}, "sites": [["Na", "1a", 0, 0, 0], ["Na", "1e", 0.5, 0.5, 0], ["Pa", "1f", 0, 0.5, 0.5], ["Ti", "1g", 0.5, 0, 0.5], ["S", "2m", 0.2572, 0, 0.7327], ["S", "2n", 0.2735, 0.5, 0.2813]], "relaxed_in": "r²SCAN", "starting_structure": "a calculated one from the Alexandria database"}, "values": {"sites": {"Na1": {"Vzz_1e21_V_per_m2": -0.29, "asymmetry": 0.5, "Vzz_axis": "at 44° to its shortest bond (to S)", "isotope": "23Na", "quadrupole_coupling_size_MHz": 0.73, "highest_NQR_line_MHz": 0.38}, "Na2": {"Vzz_1e21_V_per_m2": -0.38, "asymmetry": 0.71, "Vzz_axis": "at 52° to its shortest bond (to S)", "isotope": "23Na", "quadrupole_coupling_size_MHz": 0.954, "highest_NQR_line_MHz": 0.515}, "Pa": {"Vzz_1e21_V_per_m2": null}, "Ti": {"Vzz_1e21_V_per_m2": -4.23, "asymmetry": 0.08, "isotope": "49Ti", "quadrupole_coupling_size_MHz": 25.3, "highest_NQR_line_MHz": 5.41}, "S1": {"Vzz_1e21_V_per_m2": 3.39, "asymmetry": 0.03, "isotope": "33S", "quadrupole_coupling_size_MHz": 5.69, "highest_NQR_line_MHz": 2.85}, "S2": {"Vzz_1e21_V_per_m2": -3.91, "asymmetry": 0.06, "isotope": "33S", "quadrupole_coupling_size_MHz": 6.57, "highest_NQR_line_MHz": 3.29}}}, "ground_state": {"method": "r²SCAN", "program": "dft", "energy_above_hull_meV_per_atom": 46, "magnetic_order": "antiferromagnetic", "kind_of_order_is_decided_in_this_method": false}, "notes_on_the_results": {"notes": ["In 10²¹ V/m², Vzz comes out as +10.7 (asymmetry 0.55) at Pa. That isn't given as a value, since the f shell may be partly filled, and this calculation can't be relied on for which of its orbitals are filled.", "At Ti, S1 and S2, a coarser mesh of k-points may change the gradient by up to a quarter, or by 0.04 × 10²¹ V/m² where it is small.", "The remaining notes are on the crystal's structure and ground state.", "The ground state's moments on protactinium are the spins alone, without the orbital moments that spin–orbit coupling brings. The real moments on protactinium, and their order, may be quite different, or they may vanish.", "The magnetic order is undecided, since the lowest states are too close to rank with confidence.", "The ground state's bands, in r²SCAN, touch or overlap only slightly, and that functional can close a real gap."]}, "run_times": {"this_property": ["r²SCAN single point with electric field gradients, 2 runs (16 atoms, spin-polarised): 51 s (264 k-points) and 1.8 min (576 k-points) on 16 vCPUs (Intel Xeon)."]}}